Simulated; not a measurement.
{"formula": "GaNb4Se8", "space_group": "F-43m", "property": "electric field gradients and quadrupole couplings", "method": {"name": "r²SCAN", "program": "dft", "known_error": "In our tests on 74 crystals, none a known magnet or with a U, 83 quadrupole couplings lay typically 10% from the measured ones, but small ones can be far off, and in four salts with nearly degenerate d orbitals Fe's Mössbauer splittings were mostly 1.6 to 3 times too large."}, "notes": ["The gradients are for atoms at rest. Vzz is the tensor's principal value of largest size. A coupling is the size of eQVzz/h, for the isotope's tabulated quadrupole moment Q (Stone, IAEA, INDC(NDS)-0833, 2021). A site's number counts its element's sites in the structure's order.", "The gradients are those of the magnetic state, whose order, uneven filling of the orbitals or slight distortion can give a site a gradient or an asymmetry that the structure's symmetry forbids. Where it makes a site's atoms differ, the largest is given. An NQR line leaves out the hyperfine field of that order, which would split it."], "caution": "Some of these results are doubtful; see the notes after them.", "structure": {"cell": {"a": 10.492}, "sites": [["Ga", "4a", 0, 0, 0], ["Nb", "16e", 0.3973, 0.3973, 0.3973], ["Se", "16e", 0.134, 0.134, 0.134], ["Se", "16e", 0.6343, 0.6343, 0.6343]], "relaxed_in": "r²SCAN", "starting_structure": "a measured one from the Crystallography Open Database"}, "values": {"sites": {"Ga": {"Vzz_1e21_V_per_m2": 0.0}, "Nb": {"Vzz_1e21_V_per_m2": 2.11, "asymmetry": 0.0, "Vzz_axis": "along ⟨111⟩", "isotope": "93Nb", "quadrupole_coupling_size_MHz": 16.3, "highest_NQR_line_MHz": 2.72}, "Se1": {"Vzz_1e21_V_per_m2": 17.5, "asymmetry": 0.0}, "Se2": {"Vzz_1e21_V_per_m2": -0.29, "asymmetry": 0.0}}}, "ground_state": {"method": "r²SCAN", "program": "dft", "energy_above_hull_meV_per_atom": 10, "magnetic_order": "ferromagnetic", "kind_of_order_is_decided_in_this_method": false}, "notes_on_the_results": {"notes": ["Among the atoms of Nb, Vzz lies along 4 different directions.", "By Löwdin's projections, Nb's d orbitals hold 4.09 electrons, and dxy + dx²−y² − (dxz + dyz)/2 − dz² is +0.13, with z along the axis of Vzz. These counts move charge from anions to cations, so they compare only between sites with like neighbours, and to about 0.03 electron. A positive imbalance makes Vzz more positive, but uneven p orbitals, which aren't counted, often outweigh it.", "At Se1 and Se2, a coarser mesh of k-points may change the gradient by up to a quarter, or by 0.04 × 10²¹ V/m² where it is small.", "The remaining notes are on the crystal's structure and ground state.", "The magnetic order is undecided, since the lowest states are too close to rank with confidence. DFT often gives a metal weak moments that the real one lacks, so this one's may not be real."]}, "run_times": {"this_property": ["r²SCAN single point with electric field gradients (13 atoms, 9×9×9 k-mesh, spin-polarised): 34 s on 16 vCPUs (AMD EPYC).", "r²SCAN single point with electric field gradients (13 atoms, 7×7×7 k-mesh, spin-polarised): 83 s on 4 vCPUs (AMD EPYC).", "r²SCAN single point (13 atoms, 7×7×7 k-mesh, spin-polarised): 79 s on 4 vCPUs (AMD EPYC).", "Together these used 20 vCPU-minutes."]}}